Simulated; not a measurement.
{"formula": "BaSi2", "space_group": "Pnma", "property": "Seebeck coefficient against doping and temperature", "of": {"carriers": "electrons"}, "method": {"name": "Boltzmann equation at a constant relaxation time, on r²SCAN's bands with spin–orbit coupling", "program": "The DFT code and BoltzTraP2 26.3.1", "known_error": "In our only tests with gaps over 1 eV in r²SCAN, on three oxides and TiCoSb, whose gaps reach 2.2 eV, it fell short of all 14 measured coefficients, typically by a third. Our checks add no k-points between the lines that a note describes, so a value can occasionally be off by several times what they show, above all where many bands cross near an edge, as in a supercell."}, "notes": ["Each mass is that of one parabolic band with as many electrons and the same conductivity or Seebeck coefficient. Those are of the electrons alone, and count the undoped crystal's own among them.", "The values without an axis are for grains of all orientations side by side.", "While one sign of carrier conducts, the coefficient depends on how the relaxation time changes with energy, and not on its length. The second set of values has scattering in proportion to the density of states, which in doped crystals missed measurements by more, nearly always falling short, and sometimes had the wrong sign.", "Doping only moves the Fermi level in the static crystal's bands, which is crude at 10²¹ per cm³. Phonon drag and polarons are left out, and whether the crystal can be so doped or so heated isn't calculated."], "caution": "Some of these results are doubtful; see the notes after them.", "structure": {"cell": {"a": 9.019, "b": 6.762, "c": 11.604}, "sites": [["Ba", "4c", 0.0142, 0.25, 0.1922], ["Ba", "4c", 0.3418, 0.25, 0.9047], ["Si", "4c", 0.1981, 0.25, 0.4668], ["Si", "4c", 0.4141, 0.25, 0.5897], ["Si", "8d", 0.1948, 0.0733, 0.6446]], "relaxed_in": "r²SCAN", "starting_structure": "a measured one from the Crystallography Open Database"}, "values": {"net_doping_per_cm3": [1e+18, 1e+19, 1e+20, 1e+21], "seebeck_coefficient_microvolt_per_K": {"300 K": [-531, -338, -177, -84], "600 K": [-679, -482, -292, -132], "900 K": [-566, -539, -345, -161]}, "seebeck_coefficient_with_scattering_by_density_of_states_microvolt_per_K": {"300 K": [-430, -235, -64, -39], "600 K": [-560, -363, -177, -70], "900 K": [-396, -441, -253, -107]}, "seebeck_coefficient_by_axis_microvolt_per_K": {"a": {"300 K": [-526, -333, -176, -86], "600 K": [-678, -481, -292, -132], "900 K": [-322, -532, -343, -158]}, "b": {"300 K": [-557, -364, -206, -87], "600 K": [-700, -502, -310, -135], "900 K": [-670, -552, -356, -166]}, "c": {"300 K": [null, null, null, null], "600 K": [null, null, null, null], "900 K": [null, null, null, null]}}, "conductivity_over_relaxation_time_1e18_per_ohm_m_s": {"300 K": [0.043, 0.42, 3.5, 22], "600 K": [0.027, 0.27, 2.6, 21], "900 K": [0.028, 0.22, 2.1, 19]}, "conductivity_over_relaxation_time_by_axis_1e18_per_ohm_m_s": {"a": {"300 K": [0.027, 0.27, 2.2, 14], "600 K": [0.017, 0.17, 1.6, 13], "900 K": [0.021, 0.14, 1.3, 12]}, "b": {"300 K": [0.044, 0.43, 4.0, 33], "600 K": [0.035, 0.35, 3.4, 30], "900 K": [0.037, 0.3, 3.0, 27]}, "c": {"300 K": [null, null, null, null], "600 K": [null, null, null, null], "900 K": [null, null, null, null]}}, "undoped_seebeck_coefficient_microvolt_per_K": {"600 K": null, "900 K": null}, "undoped_seebeck_coefficient_with_scattering_by_density_of_states_microvolt_per_K": {"600 K": null, "900 K": null}, "undoped_seebeck_coefficient_by_axis_microvolt_per_K": {"a": {"600 K": 460, "900 K": 298}, "b": {"600 K": -451, "900 K": -451}, "c": {"600 K": null, "900 K": null}}, "undoped_conductivity_over_relaxation_time_1e18_per_ohm_m_s": {"600 K": 0.00034, "900 K": 0.017}, "undoped_conductivity_over_relaxation_time_by_axis_1e18_per_ohm_m_s": {"a": {"600 K": 0.00039, "900 K": 0.02}, "b": {"600 K": 0.00032, "900 K": 0.018}, "c": {"600 K": null, "900 K": null}}, "undoped_carriers_of_each_sign_per_cm3": {"600 K": 6300000000000000.0, "900 K": 4.5e+17}, "fermi_level_above_the_conduction_band_bottom_eV": {"300 K": [-0.09, -0.03, 0.04, 0.16], "600 K": [-0.27, -0.15, -0.02, 0.14], "900 K": [-0.46, -0.29, -0.11, 0.1]}, "conductivity_mass_in_electron_masses": {"300 K": [0.66, 0.68, 0.81, 1.3], "600 K": [1.0, 1.0, 1.1, 1.4], "900 K": [1.3, 1.3, 1.3, 1.5]}, "seebeck_mass_in_electron_masses": {"300 K": [1.3, 1.4, 1.7, 2.9], "600 K": [2.1, 2.1, 2.2, 2.5], "900 K": [2.2, 2.2, 2.3, 2.3]}, "highest_power_factor_over_relaxation_time_1e10_W_per_m_K2_s": {"300 K": 16, "600 K": 36, "900 K": 48}, "doping_at_that_power_factor_per_cm3": {"300 K": 9e+20, "600 K": 7e+20, "900 K": 9e+20}, "seebeck_coefficient_at_that_power_factor_microvolt_per_K": {"300 K": -90, "600 K": -152, "900 K": -173}, "with_a_coefficient_of_at_least_100_microvolt_per_K": {"highest_power_factor_over_relaxation_time_1e10_W_per_m_K2_s": {"300 K": 15}, "doping_at_that_power_factor_per_cm3": {"300 K": 6e+20}, "seebeck_coefficient_at_that_power_factor_microvolt_per_K": {"300 K": -101}}, "gap_of_these_bands_eV": 1.03}, "ground_state": {"method": "r²SCAN", "program": "dft", "energy_above_hull_meV_per_atom": 0, "magnetic_order": "none"}, "notes_on_the_results": {"notes": ["The undoped crystal's own electrons and holes change the coefficient by 10 μV/K or more up to 10¹⁸ per cm³ at 900 K, and the second set's often at heavier doping and lower temperature too. Those values hang on the gap, and on giving electrons and holes the same relaxation time. r²SCAN usually makes a gap too narrow. HSE06 gives these bands a gap of 1.28 eV.", "The bands have a gap of 1.03 eV, against a gap of 1.03 eV without spin–orbit coupling.", "Within 0.3 eV of their bottom, the conduction bands have minima at the zone-boundary point k = (0, 0.5, 0.5) (one valley, shared by 2 bands), at a point near k = (0, 0.45, 0) (2 valleys, 0.07 eV higher), at the zone-boundary point k = (0, 0.5, 0.5) (one valley, shared by 2 bands, 0.15 eV higher) and at the zone-boundary point k = (0.5, 0.5, 0.5) (one valley, 0.23 eV higher). Here k is in the reciprocal axes of the conventional cell. Valleys with a barrier of under 15 meV between them count as one. Where two bands cross, the interpolation can make the crossing look like a valley.", "The sums count the calculated bands' states within 1.2 eV of the band edges, with BoltzTraP2's limit on the Fermi function's argument (fd._FD_XMAX) set to 60. For the second set, our script finds the mean squared velocity at each energy in bins of 0.005 meV, on up to eight randomly shifted k-meshes.", "BoltzTraP2 interpolated the bands from 411 k-points that symmetry leaves distinct, and misses further points near the edges by about 4 meV. The crystal's lattice planes lie up to 11.6 Å apart, so each k-point near a band edge was put on a line of 12 across the zone, at right angles to those planes. As a check, the sums were repeated with lines of half as many, and with a Fourier series that is smoother from one line to the next, each time with other random shifts. That changes the given tables of Seebeck coefficients and conductivities by 4% or less, with a coefficient's size taken as at least 86 μV/K and at most 500. Any that it changes by over 5%, or doesn't give, is null, as is an axis's coefficient wherever its conductivity is. So is any mass or power factor that rests on one, or itself changes by over 10%, or whose best doping isn't settled.", "The undoped values hang on the gap, and the coefficient above all on the assumption that electrons and holes have the same relaxation time. At 600 K they hold only for a perfect crystal, since a real one's defects can outnumber so few carriers. At 300 K so few carriers cross the gap that they aren't given.", "The highest power factor is sought among the dopings of 10¹⁷ to 10²¹ per cm³ that give the coefficient the carriers' own sign, and leave the Fermi level within 0.5 eV of the gap. At 300 K its coefficient is under 100 μV/K in size, so the carriers' own conduction of heat would leave a poor thermoelectric.", "The remaining notes are on the crystal's structure and ground state.", "The crystal's relaxation moved far from the starting structure.", "At its size, the gap in r²SCAN is typically 20 to 40% too narrow, by our tests, and can be under half the real one."]}, "run_times": {"this_property": ["r²SCAN+SOC single point with band energies, 5 runs (24 atoms, 18 k-points): from 37 s (bands at 18 k-points) to 13 min (bands at 244 k-points) on 16 vCPUs, summing to 18 min.", "BoltzTraP2, band interpolation and Boltzmann transport, 3 runs (24 atoms, 22 bands): from 23 s (411 irreducible k-points) to 29 s (301 irreducible k-points) on 4 vCPUs (AMD EPYC), summing to 81 s.", "BoltzTraP2, band interpolation and search for valleys (24 atoms, 22 bands, 173 irreducible k-points): 4 s on 4 vCPUs (AMD EPYC).", "Together these used 4.8 vCPU-hours."]}}